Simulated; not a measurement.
{"material": "amorphous SiO₂/largely crystalline HfO₂ with an oxide layer of 50% Nd and 50% Sc", "family": "dipole layers between amorphous silica and largely crystalline hafnia", "design": {"dopant": "Sc", "codopant": "Nd", "share": 50}, "added_cations_1e14_per_cm2": {"Nd": 3.63, "Sc": 3.63}, "method": "Learned potentials made this structure. NEP89 quenched the two films, and PET-MAD relaxed them, and then, with every mass set to 25 u, melted the middle of the stack at 5000 K, held it at 3200 K for 4.5 ps, cooled it to 1400 K in 9 ps and then to 100 K, and relaxed it. r²SCAN in our DFT code at 500 eV (PAW, Γ point, dipole correction) then relaxed it for up to 12 steps, towards 0.12 eV/Å. Atoms tagged 0 stayed where the potentials put them, and those tagged 2 moved as one body. The undoped stacks' and crystalline oxides' values were calculated beforehand in our DFT code, with the same PAW files. A threshold shift is the vacuum step of a blank, which is the same stack with a layer of HfO₂, less this stack's. The learned potential is poor for open 4f shells, so it melted La in place of Nd, and only the DFT relaxation tells the two apart. There Nd is trivalent, with its 4f electrons held in the core, so their levels are left out of the gap.", "check_against_measurements": "This method missed its check: for six elements, differences between mean shifts were 0.32 V off, where 0.25 was allowed and predicting no change gives 0.44. That supports a large change's direction, and not its size. The other quantities are unchecked. No measured shift was compared for Nd. Measured with Sc alone, in other stacks: −0.05 V for a whole film of its oxide, with fixed charge taken out (Adachi et al., ECS Transactions 11(4), 157, 2007).", "limits": "There is no silicon channel, gate metal or fixed charge, and the layer was put at the interface by hand. The potentials have no explicit long-range electrostatics. PET-MAD's energies favour large dipoles more than r²SCAN's do, so it probably exaggerates differences between layers. The slab's free faces can set its gap. The melt's height is fixed by an assumed volume for each oxide, which the added thickness mostly repeats.", "note": "This is one small glass. Its step scatters from glass to glass by 0.6 to 1.2 V, depending on the layer, so only the mean of many is a prediction. A state's shares are as our DFT code divides it among the atoms, and another division would give other shares.", "caution": "Some of these results are doubtful; see the notes after them.", "zero_of_the_shifts": "The blank only adds HfO₂ to HfO₂, which should shift nothing, yet its vacuum step lies 0.26 ± 0.05 V from that of the stack with no layer, for an unknown cause. So the zero of these shifts is unsure by about that much, and those from the blank were mostly more negative than the measured ones.", "threshold_shift_of_all_cells_V": {"mean": -0.433, "standard_error": 0.063, "cells": 128, "mean_from_the_stack_with_no_layer": -0.168}, "r2SCAN": {"vacuum_step_hafnia_less_silica_eV": -1.218, "slab_gap_eV": 3.998, "highest_filled_state_shares": {"O": 0.95, "Si": 0.01, "Hf": 0.02, "Nd": 0.02, "Sc": 0.01}, "lowest_empty_state_shares": {"O": 0.39, "Si": 0.0, "Hf": 0.61, "Nd": 0.0, "Sc": 0.0}, "threshold_shift_V": -0.177, "largest_force_left_eV_per_angstrom": 0.115, "dopants": {"Nd": {"effective_coordination_number": 5.13, "oxygen_bond_angstrom": 2.388, "share_of_its_oxygens_on_Si": 0.44, "share_of_its_oxygens_on_Hf": 0.5}, "Sc": {"effective_coordination_number": 4.03, "oxygen_bond_angstrom": 2.006, "share_of_its_oxygens_on_Si": 0.43, "share_of_its_oxygens_on_Hf": 0.5}}, "Si_O_Si_bridges": 43, "oxygens_on_one_Si": 10, "O_O_bonds": 0}, "structure_from_the_learned_potentials": {"cell_angstrom": [10.5, 10.5, 29.0], "elements": "O O Si O Si O O O O O Si Si O O O O O O O Si O O Si O O O O O Si O O O O Si O Si O Si O O Si O O O Si O O O Si O Si Si Si Si Si O O O O O O O O O Si Si Si Si O Si O Si O O O Hf O O O O O O O Hf Hf O O O O O Hf Hf O O O O O O Hf Hf O O Hf O Hf O O Hf Hf O Hf Hf O O Hf O Hf O O Hf O O O O O O Hf O Hf O O Hf O O O Hf O Hf Hf O O Hf Hf O O Nd O O O O Nd Sc O O Sc Nd O Sc O O O O Nd Sc", "tags": "11101100100001111100010011001010101110101001101101000000001100000111111121221212111222211121221111211111122112211222122221212222112211121122211211111111111111111111", "positions_angstrom": [[9.53, 8.127, 14.093], [10.194, 4.656, 9.428], [2.339, 0.438, 9.446], [2.556, 7.418, 8.661], [1.725, 2.141, 12.005], [7.81, 1.624, 16.096], [2.048, 0.667, 7.834], [3.734, 3.728, 5.9], [1.588, 9.541, 9.815], [0.396, 8.59, 7.616], [4.088, 7.032, 8.31], [5.14, 9.681, 6.781], [4.251, 5.845, 7.223], [10.353, 10.415, 12.205], [3.599, 9.261, 14.038], [7.95, 4.164, 12.566], [0.188, 7.31, 9.848], [2.462, 1.308, 13.167], [7.866, 5.01, 7.511], [4.957, 4.532, 6.585], [5.914, 10.472, 7.983], [8.277, 10.465, 9.152], [1.022, 4.642, 8.474], [4.654, 8.32, 7.52], [6.152, 9.278, 10.158], [4.902, 7.978, 12.175], [7.579, 8.41, 7.812], [7.849, 2.363, 8.25], [8.904, 2.825, 16.307], [9.134, 9.117, 5.739], [0.195, 2.481, 12.444], [1.551, 3.405, 7.562], [7.173, 4.24, 9.902], [1.189, 8.236, 8.964], [8.418, 1.251, 13.356], [10.143, 5.927, 10.461], [3.403, 5.969, 11.69], [7.139, 3.821, 8.33], [2.501, 3.584, 11.914], [9.204, 5.132, 5.368], [2.224, 4.994, 11.212], [6.347, 9.361, 5.706], [3.873, 10.435, 6.108], [2.207, 4.912, 9.573], [4.961, 9.27, 13.152], [7.524, 7.031, 5.625], [6.095, 5.764, 11.728], [1.766, 1.564, 10.455], [2.306, 0.413, 6.25], [3.922, 0.295, 9.772], [7.704, 5.474, 5.963], [7.001, 9.549, 8.806], [0.225, 5.644, 5.756], [2.143, 3.384, 6.02], [7.676, 8.526, 6.186], [5.615, 3.677, 7.801], [6.231, 4.824, 5.556], [2.024, 1.841, 5.517], [4.881, 6.767, 9.681], [8.915, 1.837, 10.775], [0.423, 7.21, 5.3], [0.58, 5.734, 7.35], [1.295, 9.807, 5.584], [1.266, 4.502, 5.191], [0.193, 8.676, 6.024], [4.831, 6.646, 11.301], [7.446, 4.994, 11.308], [7.865, 1.458, 9.639], [8.675, 6.104, 11.087], [9.553, 1.302, 12.198], [6.348, 1.399, 10.285], [5.326, 0.163, 10.578], [9.179, 6.876, 21.974], [0.234, 3.016, 19.68], [7.429, 9.629, 23.748], [5.682, 8.34, 23.368], [3.974, 0.24, 20.064], [2.183, 4.356, 21.784], [4.055, 8.173, 20.048], [3.933, 1.946, 23.807], [7.706, 7.825, 16.563], [7.388, 2.919, 19.96], [7.497, 8.244, 19.645], [9.185, 3.098, 23.372], [0.43, 0.512, 22.274], [5.687, 4.348, 21.788], [0.435, 1.946, 23.801], [2.495, 10.291, 17.961], [0.544, 10.398, 19.961], [7.365, 5.485, 20.139], [9.18, 8.341, 23.366], [9.146, 9.538, 19.64], [3.926, 9.63, 23.742], [7.43, 7.189, 23.795], [0.416, 10.198, 15.895], [0.697, 5.717, 16.22], [2.037, 7.626, 18.74], [9.983, 8.204, 18.48], [7.431, 5.757, 22.268], [7.31, 1.584, 18.404], [7.399, 0.261, 20.095], [5.446, 2.81, 13.971], [5.724, 9.337, 19.68], [8.666, 3.964, 15.21], [2.379, 9.338, 19.73], [3.928, 7.191, 23.794], [3.931, 4.386, 23.74], [2.038, 3.855, 19.751], [0.637, 0.71, 17.524], [0.426, 9.632, 23.739], [3.929, 5.759, 22.268], [7.313, 6.82, 18.186], [3.839, 2.915, 19.784], [7.435, 1.944, 23.809], [3.931, 0.512, 22.28], [0.432, 4.387, 23.736], [3.922, 6.704, 18.521], [5.685, 9.599, 21.79], [2.182, 6.879, 21.97], [5.685, 3.094, 23.375], [2.184, 1.626, 21.986], [9.144, 0.391, 18.109], [5.68, 6.873, 21.978], [2.225, 5.044, 18.13], [2.178, 9.602, 21.784], [9.183, 4.351, 21.785], [2.184, 3.098, 23.37], [5.684, 1.623, 21.993], [3.975, 1.483, 18.248], [1.499, 6.988, 13.904], [9.182, 1.627, 21.988], [7.432, 0.509, 22.281], [0.412, 5.562, 20.071], [5.471, 8.027, 18.088], [5.729, 0.135, 18.072], [2.18, 8.343, 23.364], [2.081, 2.339, 17.938], [5.646, 4.117, 19.656], [0.43, 5.761, 22.262], [7.435, 4.385, 23.743], [9.175, 9.602, 21.788], [9.057, 4.186, 19.657], [0.435, 6.485, 18.206], [0.431, 7.191, 23.79], [3.946, 5.438, 20.153], [1.186, 9.378, 13.709], [10.492, 2.384, 16.36], [3.976, 1.188, 16.183], [2.725, 4.015, 15.168], [5.04, 0.057, 12.157], [9.853, 5.996, 14.044], [2.565, 6.099, 15.184], [8.582, 3.176, 17.858], [9.056, 5.655, 18.17], [7.346, 2.838, 13.952], [4.629, 9.31, 16.179], [3.566, 7.15, 16.487], [3.733, 2.287, 14.519], [5.668, 5.504, 18.145], [6.133, 9.31, 14.275], [5.642, 2.702, 18.084], [0.715, 5.532, 11.66], [8.39, 9.62, 15.289], [1.481, 3.789, 16.623]]}, "structure_after_r2SCAN": {"cell_angstrom": [10.5, 10.5, 29.0], "elements": "O O Si O Si O O O O O Si Si O O O O O O O Si O O Si O O O O O Si O O O O Si O Si O Si O O Si O O O Si O O O Si O Si Si Si Si Si O O O O O O O O O Si Si Si Si O Si O Si O O O Hf O O O O O O O Hf Hf O O O O O Hf Hf O O O O O O Hf Hf O O Hf O Hf O O Hf Hf O Hf Hf O O Hf O Hf O O Hf O O O O O O Hf O Hf O O Hf O O O Hf O Hf Hf O O Hf Hf O O Nd O O O O Nd Sc O O Sc Nd O Sc O O O O Nd Sc", "tags": "11101100100001111100010011001010101110101001101101000000001100000111111121221212111222211121221111211111122112211222122221212222112211121122211211111111111111111111", "positions_angstrom": [[9.384, 8.209, 13.934], [10.179, 4.643, 9.404], [2.322, 0.441, 9.435], [2.556, 7.418, 8.661], [1.658, 2.113, 11.953], [7.679, 1.658, 15.87], [2.048, 0.667, 7.834], [3.734, 3.728, 5.9], [1.596, 9.536, 9.812], [0.396, 8.59, 7.616], [4.088, 7.032, 8.31], [5.14, 9.681, 6.781], [4.251, 5.845, 7.223], [10.349, 10.439, 12.052], [3.412, 9.202, 13.915], [7.99, 4.196, 12.517], [0.201, 7.296, 9.846], [2.387, 1.246, 13.087], [7.866, 5.01, 7.511], [4.957, 4.532, 6.585], [5.914, 10.472, 7.983], [8.272, 10.464, 9.159], [1.022, 4.642, 8.474], [4.654, 8.32, 7.52], [6.134, 9.279, 10.146], [4.886, 7.964, 12.155], [7.579, 8.41, 7.812], [7.849, 2.363, 8.25], [8.792, 2.836, 16.126], [9.134, 9.117, 5.739], [0.148, 2.484, 12.421], [1.551, 3.405, 7.562], [7.148, 4.252, 9.892], [1.189, 8.236, 8.964], [8.367, 1.198, 13.254], [10.129, 5.914, 10.435], [3.385, 5.938, 11.705], [7.139, 3.821, 8.33], [2.472, 3.549, 11.908], [9.204, 5.132, 5.368], [2.199, 4.966, 11.214], [6.347, 9.361, 5.706], [3.873, 10.435, 6.108], [2.2, 4.904, 9.577], [4.819, 9.265, 13.115], [7.524, 7.031, 5.625], [6.083, 5.757, 11.733], [1.719, 1.593, 10.391], [2.306, 0.413, 6.25], [3.906, 0.314, 9.752], [7.704, 5.474, 5.963], [7.001, 9.549, 8.806], [0.225, 5.644, 5.756], [2.143, 3.384, 6.02], [7.676, 8.526, 6.186], [5.615, 3.677, 7.801], [6.231, 4.824, 5.556], [2.024, 1.841, 5.517], [4.869, 6.746, 9.682], [8.902, 1.898, 10.728], [0.423, 7.21, 5.3], [0.58, 5.734, 7.35], [1.295, 9.807, 5.584], [1.266, 4.502, 5.191], [0.193, 8.676, 6.024], [4.81, 6.625, 11.299], [7.441, 5.016, 11.279], [7.852, 1.459, 9.625], [8.655, 6.138, 11.036], [9.524, 1.299, 12.125], [6.338, 1.392, 10.282], [5.303, 0.163, 10.56], [9.011, 6.84, 21.732], [0.061, 2.974, 19.451], [7.262, 9.592, 23.506], [5.514, 8.303, 23.126], [3.807, 0.222, 19.829], [2.016, 4.32, 21.542], [3.9, 8.16, 19.805], [3.765, 1.91, 23.564], [7.63, 7.783, 16.366], [7.222, 2.895, 19.74], [7.331, 8.226, 19.404], [9.018, 3.061, 23.13], [0.263, 0.476, 22.031], [5.519, 4.311, 21.545], [0.267, 1.91, 23.559], [2.369, 10.244, 17.702], [0.386, 10.393, 19.682], [7.197, 5.463, 19.901], [9.012, 8.304, 23.124], [8.974, 9.509, 19.399], [3.759, 9.594, 23.5], [7.263, 7.152, 23.552], [0.232, 10.184, 15.722], [0.554, 5.688, 15.967], [1.862, 7.583, 18.562], [9.848, 8.167, 18.301], [7.263, 5.72, 22.026], [7.148, 1.569, 18.178], [7.227, 0.242, 19.86], [5.401, 2.832, 13.768], [5.567, 9.318, 19.433], [8.585, 4.013, 15.07], [2.218, 9.312, 19.488], [3.76, 7.154, 23.552], [3.763, 4.349, 23.498], [1.864, 3.826, 19.51], [0.477, 0.694, 17.35], [0.259, 9.595, 23.496], [3.762, 5.723, 22.026], [7.154, 6.796, 17.953], [3.682, 2.905, 19.562], [7.267, 1.908, 23.567], [3.764, 0.476, 22.038], [0.265, 4.35, 23.493], [3.761, 6.694, 18.293], [5.517, 9.562, 21.547], [2.014, 6.842, 21.728], [5.518, 3.058, 23.132], [2.016, 1.59, 21.744], [8.951, 0.337, 17.852], [5.513, 6.836, 21.736], [2.062, 5.018, 17.89], [2.011, 9.566, 21.542], [9.016, 4.315, 21.542], [2.016, 3.062, 23.128], [5.516, 1.587, 21.75], [3.817, 1.488, 18.033], [1.32, 7.025, 13.729], [9.014, 1.59, 21.746], [7.265, 0.473, 22.039], [0.264, 5.514, 19.833], [5.315, 8.015, 17.837], [5.567, 0.123, 17.825], [2.012, 8.306, 23.121], [1.92, 2.321, 17.748], [5.482, 4.102, 19.418], [0.262, 5.725, 22.02], [7.268, 4.348, 23.5], [9.007, 9.565, 21.545], [8.9, 4.165, 19.43], [0.284, 6.448, 17.97], [0.264, 7.154, 23.548], [3.778, 5.418, 19.916], [1.014, 9.373, 13.636], [10.36, 2.358, 16.177], [3.814, 1.217, 15.974], [2.651, 4.045, 14.971], [4.976, 0.052, 12.132], [9.711, 6.048, 13.926], [2.444, 6.123, 14.942], [8.438, 3.152, 17.669], [8.909, 5.634, 17.953], [7.287, 2.814, 13.817], [4.344, 9.351, 16.06], [3.349, 7.186, 16.293], [3.674, 2.33, 14.319], [5.499, 5.484, 17.908], [5.934, 9.352, 14.302], [5.484, 2.693, 17.862], [0.676, 5.48, 11.64], [8.22, 9.626, 15.155], [1.362, 3.776, 16.375]]}, "notes_on_the_results": {"known_limit": "Where our DFT code holds a lanthanide's 4f shell in the core, it uses pslibrary's PAW files with an added f projector. That projector was set by agreement with VASP, so a repeat in VASP isn't wholly independent. "}, "run_times": ["melt and quench of 2 cells with the learned potential PET-MAD, 64 runs (164 atoms): 2,202 to 6,378 s each on 4 vCPUs (AMD EPYC, Intel Xeon).", "r²SCAN relaxation in our DFT code, 128 runs (164 atoms): 132 to 704 s each on 16 vCPUs (AMD EPYC, Intel Xeon).", "HSE06 single point in our DFT code, 4 runs (164 atoms): 435 to 778 s each on 16 vCPUs (AMD EPYC)."]}